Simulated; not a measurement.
{"material": "amorphous Si₃₄Ti₇Te₅₉ oxide", "nominal_atomic_percent": {"O": 66.67, "Si": 11.33, "Te": 19.67, "Ti": 2.33}, "how_its_cells_were_made": "The learned potential PET-MAD-S 1.6 cooled 6 melts of about 100 atoms (starting temperature 3500 to 3900 K) at 77 to 85 K/ps, with its pressure corrected to DFT's, to 45% of their starting temperature, and then to 300 K in a few ps. VASP, in r²SCAN+rVV10 without spin, then relaxed each glass's atoms and volume at 0 K. Springs kept the hot anions from pairing. So fast a quench leaves more disorder than a real glass has, and the composition may really crystallise or unmix.", "cell": "Number 6 of 6. One cell's values scatter about the glass's.", "atoms_in_the_cell": {"O": 68, "Si": 12, "Te": 20, "Ti": 2}, "structure": {"method": "A learned potential's quench, last relaxed in r²SCAN+rVV10 by our DFT code.", "cubic_cell_side_angstrom": 11.511, "positions_angstrom": {"O": [[0.1, 2.53, 1.62], [9.24, 7.16, 8.1], [3.8, 6.71, 2.73], [9.04, 1.77, 5.7], [10.53, 7.21, 1.22], [9.26, 9.78, 1.21], [2.96, 2.76, 8.08], [0.45, 11.01, 8.94], [6.4, 2.71, 1.54], [5.66, 6.3, 8.51], [8.84, 6.22, 4.81], [6.63, 5.34, 10.84], [1.39, 4.14, 6.53], [10.56, 4.66, 0.56], [5.33, 9.61, 3.16], [7.51, 0.33, 1.51], [8.96, 2.51, 0.78], [1.82, 1.42, 10.22], [3.42, 10.81, 4.83], [2.33, 4.52, 1.7], [1.24, 6.94, 2.76], [9.39, 6.48, 10.54], [3.84, 1.79, 1.5], [1.45, 3.05, 4.04], [4.05, 3.63, 5.84], [6.07, 9.3, 5.6], [6.65, 7.33, 3.92], [0.68, 1.68, 7.46], [0.58, 10.96, 0.07], [8.34, 5.66, 1.43], [7.14, 8.85, 7.94], [6.73, 4.59, 5.08], [9.98, 3.84, 4.3], [9.1, 9.32, 5.39], [3.31, 6.38, 0.13], [9.04, 0.13, 10.84], [6.4, 1.71, 6.61], [3.95, 1.71, 4.17], [9.66, 4.59, 6.78], [11.38, 5.86, 5.22], [1.45, 8.32, 0.2], [4.61, 4.28, 3.26], [4.51, 4.0, 0.29], [11.09, 10.98, 6.43], [10.68, 2.52, 10.54], [0.34, 8.85, 4.79], [2.23, 6.64, 6.15], [4.85, 6.36, 5.75], [2.22, 4.14, 10.56], [5.5, 3.74, 9.0], [10.83, 1.44, 3.8], [0.19, 6.08, 7.84], [7.16, 11.49, 4.5], [8.79, 9.26, 10.06], [6.96, 7.88, 0.47], [6.54, 11.31, 8.95], [5.16, 9.21, 9.84], [7.55, 2.18, 9.4], [5.38, 1.6, 10.88], [8.28, 2.2, 3.25], [3.96, 8.25, 7.6], [3.94, 8.89, 0.56], [7.89, 4.92, 8.6], [2.78, 9.16, 2.87], [0.04, 9.36, 2.19], [2.77, 10.5, 10.06], [1.65, 0.71, 2.82], [9.82, 0.9, 8.27]], "Si": [[9.91, 5.12, 5.27], [9.53, 2.29, 4.25], [3.09, 4.8, 0.25], [0.94, 5.73, 6.45], [9.67, 6.01, 0.55], [6.41, 5.05, 9.24], [5.02, 2.51, 0.67], [11.28, 0.4, 7.75], [10.5, 3.04, 0.57], [7.79, 1.89, 1.75], [0.67, 2.0, 3.07], [1.39, 11.35, 10.23]], "Te": [[3.34, 8.66, 10.32], [7.06, 9.45, 4.01], [7.74, 0.47, 6.23], [5.71, 1.79, 8.98], [7.86, 10.38, 0.15], [6.53, 6.2, 1.04], [7.9, 7.75, 9.45], [11.16, 9.2, 0.3], [5.56, 9.87, 8.07], [5.44, 3.14, 4.57], [2.37, 2.57, 6.08], [2.89, 5.2, 3.39], [9.85, 5.35, 8.53], [3.91, 9.07, 4.44], [6.95, 6.43, 5.56], [11.13, 7.77, 3.2], [3.52, 0.41, 2.88], [1.44, 2.99, 9.2], [10.68, 9.1, 6.28], [3.92, 6.39, 7.39]], "Ti": [[2.73, 7.85, 1.59], [9.19, 1.56, 9.84]]}}, "density": {"method": "The volume that VASP's r²SCAN+rVV10 gave after the learned potential's quench.", "known_error": "It was 4% from the measured density (root mean square) in 45 oxide glasses and dense films.", "g_per_cm3": 4.43}, "thermal_conductivity": {"method": "Calculated by the harmonic theory of Allen and Feldman, in r²SCAN+rVV10 without spin, by our plane-wave PAW DFT code. That relaxed the cell's atoms again at its volume, to 0.003 eV/Å, and found its force constants by perturbation theory, at 500 eV and Γ. They were interpolated to 4×4×4 wavevectors, with the long-ranged forces of the Born charges. A mode's diffusivity sums its couplings to the others by the heat flux, and we gave that sum's delta function a Gaussian's standard deviation of 1.1 meV, which is four spacings of the lower half of the modes. The modes have Bose–Einstein statistics, and the structure is frozen at every temperature. Anharmonicity, the long free paths of sound waves, any electrons' heat and a film's interfaces are left out.", "known_error": "It usually reads low, and it failed its check on films. For about 55 bulk oxide glasses at room temperature, it gave a median 0.8 of the measured value, and 0.65 to 1.1 for eight in ten. About a quarter of those were measured as diffusivities, which we multiplied by our own heat capacities. For 19 oxide and nitride films the median was 0.8 too, but that range was 0.5 to 1.6, and it predicted the changes between one laboratory's films no better than assuming none. In–Zn and In–Ga–Zn oxides read 0.45 to 0.75, and no oxide of Hf or Zr could be checked. Other temperatures are nearly unchecked, and the cold values can be much lower still, as Si₃N₄'s was at 100 K.", "cautions": ["Some of these results are doubtful; see the notes after them."], "at_300_k_w_per_m_k": 0.596, "along_x_y_and_z_at_300_k_w_per_m_k": [0.593, 0.599, 0.597], "by_temperature_w_per_m_k": {"100 K": 0.361, "150 K": 0.455, "200 K": 0.517, "250 K": 0.562, "300 K": 0.596, "400 K": 0.642, "500 K": 0.67, "600 K": 0.688}, "notes_on_the_results": {"cautions": ["In this cell, some interpolated modes away from Γ are imaginary, and are left out."]}}, "dielectric_response": {"method": "Perturbation theory in r²SCAN+rVV10 by our DFT code, on a shifted 2×2×2 mesh, with the ions' part from the harmonic modes at Γ. One soft mode can dominate that part in a cell.", "known_error": "These weren't themselves checked against measurements. In 356 oxide cells both constants were a median 2% above those of a method in VASP, whose static constant erred by about 25% against measured oxides. That one was 1.6 to 1.8 times too high for five of nine films with much La or Zr, and only 0.4 to 0.6 of the four highest measured constants, those of Nb₂O₅, SrTa₂O₆, LaLuO₃ and a bismuth borate.", "electronic_dielectric_constant": 3.67, "static_dielectric_constant": 19.2, "mean_born_charges_e": {"O": -2.04, "Si": 3.73, "Te": 4.24, "Ti": 4.65}}, "run_times": ["r²SCAN+rVV10 relaxation, perturbation theory with a field and Allen–Feldman sums in our DFT code (102 atoms): 621 s on 16 vCPUs (AMD EPYC)."]}